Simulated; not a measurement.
{"formula": "Mn2Fe2NiIrGa2", "space_group": "P-4m2", "property": "relaxed structure and formation energy", "method": {"name": "r²SCAN", "program": "dft", "known_error": "On magnetic metals in our tests, it missed measured formation enthalpies by 0.08 eV per atom and volumes by 2% on average. Its competing phases and elements may have used any of our builds. Put on one zero, their energies agreed within 0.13 meV per atom in nine of ten, but about one magnetic run in fifty ended in another state."}, "notes": ["A learned potential took the relaxation's first steps, and DFT finished it. No distortion of lower symmetry was looked for, except any that an order of spins or orbitals brings, so the crystal may be unstable against one.", "The values with spin–orbit coupling rest on a further run, with no atom moved and the spins started along c. All the others leave it out.", "The hull is built from a list of measured and predicted phases of these elements, in the same method. Most of those were relaxed by a learned potential and then loosely by DFT, which in a few left the potential's cell as it was.", "In our tests the cohesive energies of 22 transition metals missed by 0.4 eV per atom on average, and a compound carries its elements' errors in proportion.", "The states at the Fermi level are averaged over about 0.1 eV.", "A label such as Fe1 counts that element's sites, in the structure's order.", "Our list of phases has no other structure of this formula, so none was compared.", "r²SCAN puts the magnetic metals Cr, Fe and Co too low in energy beside many of their compounds, so one that has been made can seem unstable, most of all where that element is among its competing phases. In our tests, the formation energies of CoSb, Co₂P, Zr₂Co, HfCo₂, FeGe, FeSi and Cr₃Si lay about 0.1 to 0.2 eV per atom above measured ones, but those of Pt's alloys with Cr or Fe (CrPt₃, FePt, FePt₃ and Fe₃Pt) lay about as far below.", "r²SCAN can give a metal moments that are too large, or that the real one lacks, and can choose the wrong order."], "caution": "Some of these results are doubtful; see the notes after them.", "values": {"formation_energy_eV_per_atom": -0.231, "energy_above_hull_meV_per_atom": 92, "cohesive_energy_eV_per_atom": 4.39, "band_gap_eV": 0.0, "states_at_fermi_level_per_eV_per_atom": 0.62, "unenhanced_sommerfeld_coefficient_mJ_per_K2_per_mol_of_atoms": 1.47, "density_g_per_cm3": 10.05, "volume_Å3_per_atom": 12.64, "magnetic_order": "antiferromagnetic", "kind_of_order_is_decided_in_this_method": true, "net_moment_μB_per_formula_unit": 0.0, "formation_energy_with_spin_orbit_eV_per_atom": -0.229, "band_gap_with_spin_orbit_eV": 0.0, "states_at_fermi_level_with_spin_orbit_per_eV_per_atom": 0.62, "dimensions_of_bonding": 3, "is_polar": false, "nearest_neighbours_Å": {"Fe–Ga": 2.47, "Ni–Ga": 2.47, "Mn–Fe": 2.49, "Mn–Ir": 2.6}, "neighbours": {"Mn": "4 Fe (2 at 2.49 and 2 at 2.60 Å), 2 Ni at 2.49 Å, 2 Ir at 2.60 Å and 5 Ga at 2.86 Å", "Fe1": "4 Ga at 2.47 Å, 4 Mn at 2.49 Å and 4 Ni at 2.86 Å", "Fe2": "4 Mn at 2.60 Å, 4 Ga at 2.62 Å and 4 Ir at 2.86 Å", "Ni": "4 Ga at 2.47 Å, 4 Mn at 2.49 Å and 4 Fe at 2.86 Å", "Ir": "4 Mn at 2.60 Å, 4 Ga at 2.62 Å and 4 Fe at 2.86 Å", "Ga": "4 Fe (2 at 2.47 and 2 at 2.62 Å), 2 Ni at 2.47 Å, 2 Ir at 2.62 Å and 5 Mn at 2.86 Å"}, "lowest_mixture_of_other_formulas": [{"formula": "Fe3Ga", "space_group": "Pm-3m", "share_of_atoms": 0.333, "formation_energy_eV_per_atom": -0.126, "structure_is_from": "the Materials Project"}, {"formula": "Ni2MnGa", "space_group": "I4/mmm", "share_of_atoms": 0.25, "formation_energy_eV_per_atom": -0.391, "structure_is_from": "the Materials Project"}, {"formula": "MnIr2Ga4", "space_group": "R-3m", "share_of_atoms": 0.182, "formation_energy_eV_per_atom": -0.496, "structure_is_by_analogy": true}, {"formula": "Mn2Ir", "space_group": "Cmcm", "share_of_atoms": 0.172, "formation_energy_eV_per_atom": -0.408, "structure_is_from": "Alexandria"}, {"formula": "Mn3Ir", "space_group": "Pm-3m", "share_of_atoms": 0.062, "formation_energy_eV_per_atom": -0.363, "structure_is_by_analogy": true}], "energy_above_that_mixture_meV_per_atom": 92}, "structure": {"cell": {"a": 4.05, "c": 6.165}, "sites": [["Mn", "2g", 0, 0.5, 0.2344], ["Fe", "1a", 0, 0, 0], ["Fe", "1c", 0.5, 0.5, 0.5], ["Ni", "1b", 0.5, 0.5, 0], ["Ir", "1d", 0, 0, 0.5], ["Ga", "2g", 0, 0.5, 0.7698]], "relaxed_in": "r²SCAN", "before_relaxation": {"source": "a calculated one from the Open Quantum Materials Database", "space_group": "P-4m2", "cell": {"a": 4.115, "c": 5.84}, "sites": [["Mn", "2g", 0, 0.5, 0.2439], ["Fe", "1a", 0, 0, 0], ["Fe", "1c", 0.5, 0.5, 0.5], ["Ni", "1b", 0.5, 0.5, 0], ["Ir", "1d", 0, 0, 0.5], ["Ga", "2g", 0, 0.5, 0.7631]]}}, "notes_on_the_results": {"notes": ["The formation energy is relative to antiferromagnetic δ-Mn (lower in r²SCAN than its usual form), ferromagnetic bcc Fe, ferromagnetic fcc Ni, fcc Ir and α-Ga.", "In its magnetic order, a distortion strains the crystal by up to 0.4% and shifts atoms by up to 0.03 Å, which is averaged out in the structure that is given."]}, "run_times": {"relaxation_and_ground_state": ["The learned potential PET-OMat, first guess at the structure, which DFT may not use (8 atoms): 10 s on 4 vCPUs (AMD EPYC).", "r²SCAN single point, 17 runs (spin-polarised): from 23 s (8 atoms, 96 k-points) to 88 s (8 atoms, 968 k-points) on 4 vCPUs (Intel Xeon), summing to 14 min.", "r²SCAN single point, 4 runs (spin-polarised): from 14 s (8 atoms, 864 k-points) to 25 s (16 atoms, 432 k-points) on 16 vCPUs (AMD EPYC), summing to 81 s.", "r²SCAN relaxation (8 atoms, 392 k-points, spin-polarised, 12 steps): 2.4 min on 16 vCPUs (AMD EPYC).", "r²SCAN single point, 7 runs (8 atoms, spin-polarised): from 75 s (288 k-points, light settings) to 5.2 min (864 k-points) on 4 vCPUs (Intel Xeon), summing to 14 min.", "r²SCAN relaxation, 9 runs (spin-polarised): from 9 s (8 atoms, 392 k-points, 3 steps) to 74 s (16 atoms, 196 k-points, 10 steps) on 16 vCPUs (AMD EPYC), summing to 4.5 min.", "r²SCAN single point with band energies (16 atoms, 432 k-points, bands at 226 k-points, spin-polarised): 44 s on 16 vCPUs (AMD EPYC).", "r²SCAN single point with density of states (16 atoms, 96 k-points, 768-point k-mesh for the density of states, spin-polarised): 22 s on 16 vCPUs (AMD EPYC).", "r²SCAN+SOC single point with density of states (16 atoms, 96 k-points, 768-point k-mesh for the density of states): 58 s on 16 vCPUs (AMD EPYC).", "Together these used 4.6 vCPU-hours."]}}